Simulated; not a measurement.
{"formula": "Mg4Ag3Au2", "space_group": "C2/m", "property": "plasma frequency and Fermi velocity", "method": {"name": "r²SCAN", "program": "The DFT code and BoltzTraP2 26.3.1", "known_error": "In our tests on 28 metals, its plasma frequencies missed the measured ones by 13% in the median and were mostly too high, most of all in the magnets Fe and FeSn, at 1.7 and 2.6 times the measured."}, "notes": ["BoltzTraP2 interpolated the bands from 2647 irreducible k-points. The sums over the Fermi surface are at 300 K, without spin–orbit coupling. The plasma frequency is Drude's, unscreened. All electrons are taken to have one mean free path λ, which isn't calculated. Correlations that make electrons heavier are left out."], "values": {"plasma_frequency_eV": 7.58, "rms_fermi_velocity_1e5_m_per_s": 11.9, "resistivity_times_mean_free_path_1e-16_ohm_m2": 10.5, "lowest_plasma_frequency_eV": 7.05, "highest_plasma_frequency_eV": 7.86, "resistivity_times_mean_free_path_along_best_axis_1e-16_ohm_m2": 9.86, "resistivity_times_mean_free_path_along_worst_axis_1e-16_ohm_m2": 12.0}, "structure": {"cell": {"a": 8.045, "b": 4.577, "c": 8.67, "beta": 91.29}, "sites": [["Mg", "4i", 0.0022, 0, 0.3253], ["Mg", "4i", 0.3341, 0, 0.1129], ["Ag", "2a", 0, 0, 0], ["Ag", "4i", 0.334, 0, 0.4517], ["Au", "4i", 0.3316, 0, 0.7883]], "relaxed_in": "r²SCAN", "starting_structure": "a calculated one from the Alexandria database"}, "ground_state": {"method": "r²SCAN", "program": "dft", "energy_above_hull_meV_per_atom": 29, "magnetic_order": "none"}, "notes_on_the_results": {"notes": ["The plasma frequency is 7.86 eV at 4° from the normal to the bc plane, 7.80 along b and 7.05 at 4° from c, with a root mean square of 7.58. On their own k-mesh, these sums have 0.27 states per eV and atom at the Fermi level.", "The resistivity times λ is 9.86 × 10⁻¹⁶ Ω m² at 3° from the normal to the bc plane, 10.0 along b and 12.0 at 3° from c, with a harmonic mean of 10.5."]}, "run_times": {"this_property": ["r²SCAN single point with band energies, 9 runs (9 atoms, 300 k-points): from 10 s (bands at 141 k-points) to 22 s (bands at 882 k-points) on 16 vCPUs (AMD EPYC), summing to 2.6 min.", "BoltzTraP2, band interpolation and Boltzmann transport, 4 runs (9 atoms, 6 bands): from 11 s (141 irreducible k-points) to 41 s (2,647 irreducible k-points) on 4 vCPUs (AMD EPYC), summing to 79 s.", "Together these used 46 vCPU-minutes."]}}